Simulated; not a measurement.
{"formula": "CaSiO3", "space_group": "P-1", "property": "lattice thermal conductivity", "of": {"temperature_K": 600}, "method": {"name": "the phonons' Boltzmann equation with three-phonon, four-phonon and isotope scattering, and wave-like tunnelling between branches, on forces from r²SCAN", "program": "The DFT code, phono3py 4.13 and FourPhonon 1.3, with our own scripts for the force constants", "known_error": "In our test of r²SCAN near 300 K on 7 crystals with such strongly damped phonons, it was typically a factor of 1.4 from the measured value, and mostly too low."}, "notes": ["The conductivity is a mean over directions, for the perfect lattice as it is at 0 K, whether or not that survives to this temperature.", "The force constants were fitted to the forces in 142 randomly displaced supercells, with Born charges found by perturbation theory with r²SCAN.", "The strongest bonds set the cubic forces' share, which says little of a loosely held atom.", "The carriers' medians are weighted by the heat that each mode carries, and that of the free path needn't be the product of the other two. These medians follow whichever modes still carry the heat, so more scattering can raise them.", "Branches are counted from the lowest at each wavevector.", "The phonons' mesh has 175 wavevectors, and a listed mode's share of the heat is that of all its equivalent wavevectors together. The modes nearest Γ also stand for the longer waves that the mesh misses, so their shares, and those of the lowest frequencies, depend on the mesh. The four-phonon rates are sampled at random, so the lifetime and share of a mode that is scattered mostly that way can be far off.", "Tunnelling between branches is in the conductivity, and is left out of the shares of the heat and of the medians.", "The grains' walls are taken to scatter every phonon. The values by axis within one grain have the bulk crystal's tunnelling.", "An element's sites are numbered in the order in which the structure lists them.", "Wavevectors q are in the reciprocal axes of the conventional cell.", "The remaining notes are on the crystal's structure and ground state.", "The gap in r²SCAN is typically 20 to 30% too narrow, by our tests."], "caution": "Some of these results are doubtful; see the notes after them.", "structure": {"cell": {"a": 7.075, "b": 7.32, "c": 7.925, "alpha": 103.42, "beta": 95.33, "gamma": 90.05}, "sites": [["Ca", "2i", 0.0289, 0.2509, 0.0054], ["Ca", "2i", 0.2602, 0.9235, 0.6996], ["Ca", "2i", 0.2633, 0.4293, 0.7039], ["Si", "2i", 0.2302, 0.5462, 0.3152], ["Si", "2i", 0.2308, 0.1119, 0.3149], ["Si", "2i", 0.4434, 0.7763, 0.103], ["O", "2i", 0.0346, 0.5634, 0.1983], ["O", "2i", 0.0357, 0.036, 0.1963], ["O", "2i", 0.2348, 0.1266, 0.5183], ["O", "2i", 0.2358, 0.6328, 0.5199], ["O", "2i", 0.2724, 0.3208, 0.2801], ["O", "2i", 0.2998, 0.731, 0.9288], ["O", "2i", 0.3298, 0.2267, 0.9021], ["O", "2i", 0.4063, 0.6293, 0.2296], ["O", "2i", 0.4075, 0.9877, 0.2273]], "relaxed_in": "r²SCAN", "starting_structure": "a measured one from the Crystallography Open Database"}, "values": {"conductivity_W_per_m_K": 2.7, "conductivity_by_axis_W_per_m_K": {"a": 2.4, "b": 3.5, "c": 2.2}, "principal_conductivities_W_per_m_K": [2.0, 2.5, 3.5], "isotopically_pure_conductivity_W_per_m_K": 2.7, "conductivity_in_100_nm_grains_W_per_m_K": 2.3, "conductivity_by_axis_within_one_100_nm_grain_W_per_m_K": {"a": 2.0, "b": 3.1, "c": 1.9}, "frequency_below_which_heat_is_carried_in_100_nm_grains_cm-1": {"50%": 79, "90%": 463}, "percent_of_heat_by_the_lowest_three_branches_in_100_nm_grains": 64, "lattice_thermal_diffusivity_mm2_per_s": 0.98, "isochoric_heat_capacity_MJ_per_m3_K": 2.75, "heat_carriers": {"median_free_path_nm": 15, "median_speed_km_per_s": 3.8, "median_lifetime_ps": 3.3, "percent_of_heat_capacity_that_carries_half_the_heat": 0.55}, "frequency_below_which_heat_is_carried_cm-1": {"50%": 72, "90%": 384}, "percent_of_heat_by_frequency_cm-1": {"0 to 100": 71, "100 to 200": 13, "200 to 300": 5, "300 to 400": 2, "400 to 500": 3, "500 to 600": 2, "over 600": 5}, "percent_of_heat_by_branch": {"1": 33, "2": 24, "3": 14, "4": 2, "5": 1, "6": 1, "7 to 90": 25}, "modes_that_carry_the_most_heat": [{"branch": 1, "at": "q = (0, 1/5, 0)", "equivalent_wavevectors": 2, "frequency_cm-1": 37, "speed_km_per_s": 4.0, "lifetime_ps": 21, "percent_of_heat": 4.6}, {"branch": 2, "at": "q = (1/7, 0, 0)", "equivalent_wavevectors": 2, "frequency_cm-1": 26, "speed_km_per_s": 3.9, "lifetime_ps": 28, "percent_of_heat": 3.8}, {"branch": 1, "at": "q = (1/7, 0, 0)", "equivalent_wavevectors": 2, "frequency_cm-1": 22, "speed_km_per_s": 4.0, "lifetime_ps": 26, "percent_of_heat": 3.6}, {"branch": 1, "at": "q = (0, 1/5, −1/5)", "equivalent_wavevectors": 2, "frequency_cm-1": 40, "speed_km_per_s": 3.7, "lifetime_ps": 16, "percent_of_heat": 2.8}, {"branch": 3, "at": "q = (1/7, 0, 0)", "equivalent_wavevectors": 2, "frequency_cm-1": 54, "speed_km_per_s": 7.6, "lifetime_ps": 5.2, "percent_of_heat": 2.7}, {"branch": 3, "at": "q = (0, 1/5, 0)", "equivalent_wavevectors": 2, "frequency_cm-1": 77, "speed_km_per_s": 7.6, "lifetime_ps": 3.4, "percent_of_heat": 2.7}, {"branch": 3, "at": "q = (0, 0, 1/5)", "equivalent_wavevectors": 2, "frequency_cm-1": 65, "speed_km_per_s": 7.1, "lifetime_ps": 3.6, "percent_of_heat": 2.2}, {"branch": 1, "at": "q = (0, 0, 1/5)", "equivalent_wavevectors": 2, "frequency_cm-1": 26, "speed_km_per_s": 3.0, "lifetime_ps": 17, "percent_of_heat": 2.0}], "heat_capacity_weighted_anharmonic_linewidth_percent_of_frequency": 4.4, "cubic_forces_at_classical_thermal_displacements_percent_of_harmonic": 20, "four_phonon_percent_of_heat_carrying_phonons_scattering": 16, "tunnelling_percent_of_conductivity": 31}, "ground_state": {"method": "r²SCAN", "program": "dft", "energy_above_hull_meV_per_atom": 0, "magnetic_order": "none"}, "notes_on_the_results": {"notes": ["The direction of the lowest principal value lies 26° from c.", "The conductivity would be 16% higher without four-phonon scattering, and unchanged in the relaxation-time approximation.", "Our own correction for the longest sound waves, which phono3py's mesh samples poorly, gives 12% of the conductivity.", "Tunnelling isn't calculated again for the mean values without four-phonon scattering, with one isotope of each element and in grains, but is held at 0.85 W/(m K).", "By the fitted force constants, the lowest optical mode at Γ is 81 cm⁻¹, with 41% of its kinetic energy on Ca (22% on Ca3 and 20% on Ca2), 38% on O and 21% on Si; and the lowest mode of the waves that double the cell, at q = (0, 0, 1/2), is 52 cm⁻¹, moving the atoms mostly along a, with 42% of its kinetic energy on Ca (15% on Ca3 and 14% on Ca2), 38% on O and 20% on Si.", "At 600 K its phonons are strongly damped. Heat then also shifts their frequencies, which is left out, and can change the value by a third or more.", "A separate calculation of its harmonic spectrum, by frozen waves, found no imaginary mode at its own wavevectors."]}, "run_times": {"this_property": ["Drawing of randomly displaced supercells: 8 s on 4 vCPUs (AMD EPYC).", "r²SCAN single point, 144 runs: from 8 s (90 atoms, 4 k-points) to 61 s (150 atoms, 2×2×2 k-mesh) on 16 vCPUs (AMD EPYC), summing to 44 min.", "r²SCAN single point, 2 runs (90 atoms, 2 k-points): 17 to 18 s each on 4 vCPUs (AMD EPYC).", "r²SCAN DFPT permittivity and Born charges with their ground state (30 atoms, 24 k-points, further k-points of its own for the field's response): 25 s on 16 vCPUs (AMD EPYC).", "phono3py and FourPhonon, phonon Boltzmann transport with three-phonon scattering and randomly sampled four-phonon processes, after a fit of force constants to given forces (30 atoms, 175 three-phonon q-points): 25 min on 32 vCPUs (AMD EPYC).", "Together these used 25 vCPU-hours."]}}